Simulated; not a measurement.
{"formula": "Cs3CePu2Se6", "space_group": "C2/m", "property": "Bader charges", "method": {"name": "r²SCAN+rVV10, with Bader's analysis of the density", "program": "our DFT code", "known_error": "In our tests on over 100 crystals, our DFT code's and VASP's mean charges of an element differed by 0.01 e in the median, and by about 0.3 e at most, in perchlorates, where our DFT code's match a calculation with all the electrons."}, "notes": ["A Bader charge is not an oxidation state: in a salt it's usually smaller, and in an alloy it also counts how the atoms share the space.", "Our own script averages the atoms' charges, and gives any maximum of the density on a bond between two like atoms of a non-metal or metalloid to those atoms.", "The values leave out spin–orbit coupling.", "The remaining notes are on the crystal's structure and ground state.", "r²SCAN leaves the 4f electron of trivalent Ce at the Fermi level, which can make an insulator a metal. A partly filled 4f shell has several states in r²SCAN, and a calculation can end in one that is up to 0.1 eV per atom above the lowest.", "A partly filled 5f shell has several states in r²SCAN, and a calculation can end in one that is up to 0.1 eV per atom above the lowest, with another gap and another ranking of the magnetic orders.", "r²SCAN puts the filled 5f levels of plutonium too high and the empty ones too low, so the real gap may be much wider than r²SCAN's.", "r²SCAN+rVV10 can choose the wrong magnetic order, or give one to a crystal that really has none."], "caution": "The crystal's structure or ground state is in some doubt; see the notes after the results.", "values": {"mean_charges_e": {"Cs": 0.77, "Ce": 1.81, "Pu": 1.75, "Se": -1.27}, "mean_basin_volumes_Å3": {"Cs": 38.3, "Ce": 21.7, "Pu": 22.2, "Se": 38.1}}, "structure": {"cell": {"a": 7.516, "b": 13.152, "c": 8.664, "beta": 106.95}, "sites": [["Cs", "2a", 0, 0, 0], ["Cs", "4g", 0, 0.3344, 0], ["Ce", "2d", 0, 0.5, 0.5], ["Pu", "4h", 0, 0.167, 0.5], ["Se", "4i", 0.2247, 0, 0.6885], ["Se", "8j", 0.2317, 0.3315, 0.6895]], "relaxed_in": "r²SCAN+rVV10", "starting_structure": "a calculated one from the Alexandria database"}, "ground_state": {"method": "r²SCAN+rVV10", "program": "our DFT code", "energy_above_hull_meV_per_atom": 2, "magnetic_order": "ferromagnetic", "kind_of_order_is_decided_in_this_method": false}, "notes_on_the_results": {"notes": ["The remaining notes are on the crystal's structure and ground state.", "The ground state's moments on plutonium are the spins alone, without the orbital moments that spin–orbit coupling brings. The real moments on plutonium, and their order, may be quite different, or they may vanish.", "The magnetic order is undecided, since the lowest states are too close to rank with confidence."]}, "run_times": {"this_property": ["Our DFT code, r²SCAN+rVV10 single point with Bader charges (12 atoms, 120 k-points, spin-polarised): 14 min on 16 vCPUs (Intel Xeon)."]}}